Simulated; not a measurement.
{"formula": "GeSi2Se6", "space_group": "C2/c", "property": "band gap", "method": {"name": "HSE06, without phonons or spin–orbit coupling, but for the values that name the coupling", "program": "dft", "known_error": "In our tests on 150 semiconductors to which it gave 1 to 4 eV, HSE06 missed the measured gap by 0.3 eV on average, and was up to about 1 eV too narrow in ionic ones."}, "notes": ["Coordinates of k are in the reciprocal axes of the conventional cell."], "structure": {"cell": {"a": 13.067, "b": 13.271, "c": 6.034, "beta": 116.63}, "sites": [["Ge", "4e", 0, 0.2022, 0.25], ["Si", "8f", 0.2113, 0.4179, 0.3449], ["Se", "8f", 0.1038, 0.0911, 0.5918], ["Se", "8f", 0.1214, 0.2808, 0.1062], ["Se", "8f", 0.1524, 0.4294, 0.646]], "relaxed_in": "r²SCAN+rVV10", "starting_structure": "a calculated one from the Alexandria database"}, "values": {"band_gap_eV": 2.08, "gap_type": "direct", "valence_top_at": "zone-boundary point k = (0, 1, 0)", "conduction_bottom_at": "zone-boundary point k = (0, 1, 0)", "least_direct_gap_eV": 2.08, "band_gap_with_spin_orbit_eV": 2.09}, "ground_state": {"method": "r²SCAN+rVV10", "program": "dft", "energy_above_hull_meV_per_atom": 54, "band_gap_eV": 1.5, "magnetic_order": "none"}, "notes_on_the_results": {"notes": ["The gap with spin–orbit coupling is HSE06's, plus the 0.01 eV that the coupling adds to the gap in r²SCAN on this structure."]}, "run_times": {"this_property": ["HSE06 single point with band energies (18 atoms, 36 k-points, bands at 7 k-points): 41 s on 32 vCPUs (AMD EPYC).", "r²SCAN single point, 2 runs (18 atoms): 9 s (24 k-points) and 39 s (90 k-points) on 4 vCPUs.", "r²SCAN single point with band energies, 3 runs (18 atoms, 24 k-points): from 15 s (bands at 17 k-points) to 3.6 min (bands at 66 k-points) on 4 vCPUs, summing to 4.5 min.", "r²SCAN+SOC single point with band energies (18 atoms, 24 k-points, with a search for the band edges over many further k-points): 30 s on 16 vCPUs (AMD EPYC).", "Together these used 51 vCPU-minutes.", "Of these, the runs added for a study of the band edges with spin–orbit coupling (methods run: r²SCAN, r²SCAN+SOC) used 29 vCPU-minutes.", "A calculation may also rest on runs that weren't added for it."]}}